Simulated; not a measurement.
{"formula": "LaMgPt", "space_group": "P-62m", "property": "Bader charges", "method": {"name": "r²SCAN, with Bader's analysis of the density", "program": "our DFT code", "known_error": "In our tests on over 100 crystals, our DFT code's and VASP's mean charges of an element differed by 0.01 e in the median, and by about 0.3 e at most, in perchlorates, where our DFT code's match a calculation with all the electrons."}, "notes": ["Sites are numbered by element in the order of the structure's list, and are given only where an element's atoms differ by 0.05 e or more.", "A Bader charge is not an oxidation state: in a salt it's usually smaller, and in an alloy it also counts how the atoms share the space.", "Our own script averages the atoms' charges, and gives any maximum of the density on a bond between two like atoms of a non-metal or metalloid to those atoms.", "Electrons between the atoms, as in an electride, count as an atom's unless the density has a maximum there.", "The values leave out spin–orbit coupling."], "structure": {"cell": {"a": 7.653, "c": 4.175}, "sites": [["La", "3f", 0.4162, 0, 0], ["Mg", "3g", 0.7664, 0, 0.5], ["Pt", "1a", 0, 0, 0], ["Pt", "2d", "1/3", "2/3", 0.5]], "relaxed_in": "r²SCAN", "starting_structure": "a calculated one from the Open Quantum Materials Database"}, "values": {"mean_charges_e": {"La": 1.38, "Mg": 1.36, "Pt": -2.74}, "charges_of_unlike_sites_e": {"Pt1": -3.42, "Pt2": -2.4}, "mean_basin_volumes_Å3": {"La": 23.2, "Mg": 8.2, "Pt": 39.1}}, "ground_state": {"method": "r²SCAN", "program": "our DFT code", "energy_above_hull_meV_per_atom": 0, "magnetic_order": "none"}, "run_times": {"this_property": ["Our DFT code, r²SCAN single point with Bader charges (9 atoms, 588 k-points): 37 s on 4 vCPUs (AMD EPYC)."]}}